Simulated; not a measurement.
{"formula": "La2RhPd3As4", "space_group": "P-4m2", "property": "orbital make-up of the electronic states", "method": {"name": "r²SCAN, with Löwdin's projections of the states", "program": "our DFT code", "known_error": "In our tests on 61 crystals, our DFT code and VASP agreed within 0.05 eV on a centre and 1 point on a share nine times in ten, but another choice of orbitals often changes a share by 10 to 60% of itself, and typically moves a centre by 0.1 eV, or by 0.3 for an early metal's d and 0.7 for a metal's p."}, "notes": ["Our DFT code projects the states on free atoms' orbitals, made orthogonal by Löwdin's method, and our own script averages over energy, so counts and shares are approximate.", "A shell's centre is the mean energy of the middle 80% of its filled states, over all its element's atoms, and its marks are the means around their 10% and 90% points. Its count includes its share of the bonds, so a formally empty shell has one too.", "Energies are from the Fermi level, and states are counted down to −12 eV, or −17 for La 5d, As 4s and As 4p. A shell may have gaps between its marks, so its centre is a mean and needn't be a level. Weight in a distant band can pull a mark far out, and the centre too.", "Densities of states are of both spins, and are converged to about 5%, except beside narrow peaks and in dips. Those at the Fermi level are averaged over about 0.1 eV, so beside a steep edge they take in its tail.", "The rest of the states lies in shells that aren't named, such as most elements' outer s, or in no orbital, as between the atoms. Most metals' empty p shells aren't projected on, so their neighbours' counts and shares take in part of that weight.", "The d shell of La is wide enough to take in part of the neighbours' states, so its weight in the filled states and at the Fermi level can be too high.", "The f shell of La is empty in the free atom, so its count is mixed in from other states, and its weight in the filled states and at the Fermi level depends much on the projection."], "structure": {"cell": {"a": 4.428, "c": 9.918}, "sites": [["La", "2g", 0, 0.5, 0.2501], ["Rh", "1a", 0, 0, 0], ["Pd", "1b", 0.5, 0.5, 0], ["Pd", "2g", 0, 0.5, 0.6208], ["As", "1c", 0.5, 0.5, 0.5], ["As", "1d", 0, 0, 0.5], ["As", "2g", 0, 0.5, 0.8715]], "relaxed_in": "r²SCAN", "starting_structure": "a calculated one from the Alexandria database"}, "values": {"filled_shells": {"La 5d": {"electrons_per_atom": 2.1, "centre_eV": -2.79, "lower_mark_eV": null, "upper_mark_eV": -0.4}, "La 4f": {"electrons_per_atom": 0.2, "centre_eV": -2.01, "lower_mark_eV": -5.2, "upper_mark_eV": -0.3}, "Rh 4d": {"electrons_per_atom": 8.4, "centre_eV": -2.35, "lower_mark_eV": -4.6, "upper_mark_eV": -0.5}, "Pd 4d": {"electrons_per_atom": 9.2, "centre_eV": -3.81, "lower_mark_eV": -5.6, "upper_mark_eV": -1.9}, "As 4s": {"electrons_per_atom": 1.6, "centre_eV": -11.59, "lower_mark_eV": -12.6, "upper_mark_eV": -5.5}, "As 4p": {"electrons_per_atom": 3.5, "centre_eV": -3.96, "lower_mark_eV": -6.1, "upper_mark_eV": -0.9}}, "states_at_the_fermi_level_per_eV_per_atom": 0.4, "mean_states_per_eV_per_atom_in_ranges_from_the_fermi_level": {"−1.5 to 0 eV": 0.54, "−0.3 to 0 eV": 0.53, "0 to 0.3 eV": 0.41, "0 to 1.5 eV": 0.38}, "shares_at_the_fermi_level_percent": {"As 4p": 27, "Rh 4d": 27, "La 5d": 18, "Pd 4d": 17, "La 4f": 3, "As 4s": 3, "the rest": 5}, "states_at_the_fermi_level_per_eV_per_atom_of_its_element": {"La 5d": 0.37, "La 4f": 0.067, "Rh 4d": 1.08, "Pd 4d": 0.22, "As 4s": 0.031, "As 4p": 0.28}}, "ground_state": {"method": "r²SCAN", "program": "our DFT code", "energy_above_hull_meV_per_atom": 60, "magnetic_order": "none"}, "notes_on_the_results": {"notes": ["Part of La 5d lies far down, among the s bands, which pull its lower mark down to −8.7 eV, so that isn't given as a value.", "Within 1.5 eV of the Fermi level the density of states, per eV and atom and averaged over about 0.1 eV, is highest (0.81) at −0.45 eV. It stays above half of that from −0.78 to +0.03 eV. Within 1.5 eV of the Fermi level it is lowest (0.24) at +1.25 eV."]}, "run_times": {"this_property": ["Our DFT code, r²SCAN single point with density of states (10 atoms, 256 k-points, 1,575-point k-mesh for the density of states): 33 s on 16 vCPUs (AMD EPYC)."]}}